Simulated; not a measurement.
{"film": "RuAl", "face": "RuAl(100)", "precursor": "Ru(CO)5", "co_reactants": ["AlCl3", "H2"], "about": "A calculated cycle of thermal atomic layer deposition (ALD), in growth on one face of the film itself, so it says nothing of nucleation on another material. Its values are calculated, and use a measurement only where they say so. The precursor and the process may never have been tried, and volatility wasn't calculated. * marks an adsorbed species, (g) a gas and (s) a solid. Formulas show which atoms are joined, and no multiple bonds.", "caveat": "In rev-vdW-DF2's tests of this slab with Cl, CO and an adatom, a finer k-mesh than the energies' moved an energy of adsorption by up to 0.02 eV (0.9%), a wider cell (where the site was the same) by 0.02 eV (0.9%), and more held layers by 0.02 eV (1.2%), where the percentages are of those energies' mean size.", "series": ["Thermal ALD on RuAl(100) with AlCl3 and then H2, in which the metal's precursor changes", "Thermal ALD on RuAl(100) from Ru(CO)5, in which the co-reactant changes", "Thermal ALD from Ru(CO)5 and AlCl3 and then H2, in which the film or its face changes"], "conditions": "Ru(CO)5 at 10 Pa for 2 s, then AlCl3 at 100 Pa for 10 s, then H2 at 100 Pa for 10 s, each followed by 5 s in vacuum. Single AlCl3 units are in equilibrium with larger molecules, which are taken to land as such units with no barrier.", "method": {"slab": "The slab was cut from the crystal at rev-vdW-DF2's lattice (a = 2.993 Å), and is 8.8 Å thick, with its lowest 57% of atoms held and Al outermost. In rev-vdW-DF2 it had the lowest surface energy of 8 endings of 5 low-index faces that aren't polar, each in its smallest cell, at chemical potentials midway between those of the film's equilibria with its two neighbouring solids.", "dft": "Plane-wave PAW DFT in our DFT code. Each adsorbed fragment and each step was calculated alone on a slab about 11 to 14 Å wide. Learned potentials proposed poses and paths, and rev-vdW-DF2 gave the structures and the adsorbates' harmonic vibrations. r²SCAN+rVV10, optB88-vdW and RPBE are single points on those. optB88-vdW is close kin to rev-vdW-DF2, so their agreement shows little. RPBE has no dispersion, and can leave a molecule unbound on those structures, which acts as a false barrier to its landing, so its kinetics means little for bulky precursors.", "network": "The steps were listed by rule: the loss of each ligand, the scissions of small fragments, chosen transfers of H and of ligands, and the ways to volatile products. A step outside that list may be faster. A metal complex or silane that any of our cycles doses is taken only in the pose in which it lands, even where a step makes it on the face. Some have a form that is lower by 0.2 to about 2 eV, so such a step can be far too slow. No step here joins C* to C2*, which can matter. The co-reactant by itself runs on all this cycle's steps, which depend on the precursor's ligands, so its own deposit, and whether growth counts as self-limited, can differ greatly between cycles on one face.", "rates": "Harmonic transition-state theory, on the adsorbates' own modes less a saddle's lowest, with those under 50 cm⁻¹ raised to that, and ideal gases with their full entropy. There's no tunnelling, and equivalent paths count once. Diffusion and a molecule's landing in its adsorbed state are assumed to have no barrier. An atom joins or leaves a solid, with no barrier, as a bare adatom. On a flat face a lone one usually lies well above the solid, so the last ligand may leave more easily at a real step or island. A metal atom can also do so with one of the face's O, as at a kink, and in a further run with one halogen. Either can give etching, which may or may not be real. Where DFT's layers of a compound film's own elements, or of Al or Zn, gather into islands, atoms also pass straight between those and the solids, which can speed etching as well as growth, though a step's values are a lone adatom's. Other atoms first have to leave theirs.", "simulation": "Our own mean-field rate equations, with 15 sites a nm² and nothing fitted to measurements, ran from the clean face for up to 100 cycles. Residues can go on building up for thousands, so even a growth that isn't marked as still changing may later fall, or stop. By-products never return, one with a metal, Si or B but no C or H leaves no faster than its vapour pressure in that functional allows (where it isn't also a reactant, and the calculated solids and 100 Pa of O2 can make it up; RPBE's is often many powers of ten above the others', and can give false etching), and the face keeps its structure. In a cycle, residues stay on top and block the face, and a solid that their chemical potentials favour is only noted. The precursor was also run by itself, on the steps that all its cycles on this face share, and once more with its metal's carbides, nitrides, oxides and phosphides free to grow and one atomic layer of the film within reach. Any carbon of its own can also become graphite, with no barrier, in a third such run, and in no other. In those three its own O, and its N except on a nitride, are crowded as its other fragments are. No other solid has a surface of its own, so the model can miss the growth of an oxide that ends a real window. The cycles ended sooner only where they repeated exactly, or were very slow to integrate. Any others are marked as still changing if their deposit varied by over 5% plus 0.005 atoms a nm² in the last 30, unless they swing. A swing's mean can depend on the time steps. The metal and each calculated compound of the film's two elements can grow, with no barrier to nucleation or to mixing, though a bare metal atom reaches a compound only through its pure solid, and one atomic layer of the earlier film can react in each cycle, or in the whole of a reactant's run by itself. Many windows rest on that depth. Bare foreign adatoms that are under 1e-20 a site name no solid, unless the face also holds islands of them, or bare carbon chains. A gas whose solids weren't calculated is assumed to have another halide's vapour pressure: RuCl3 takes RuI3's. In rev-vdW-DF2 at 300 °C, 37 pairs of one metal's like chlorides, bromides and iodides, of which at least one was under 100 Pa, differed by a mean 0.8 powers of ten (6% of the free energy of vaporisation), and Mo's and Rh's fluorides by up to 4.", "crowding": "A fragment's binding weakens as in DFT's layers of it, or of one with the same two or more atoms other than H, and steeply beyond the densest, which a small cell can make too sharp for a large ligand. Any other, and NH3, is raised by the layer's spreading pressure times its van der Waals footprint, and if it's volatile by at most its binding. Any attraction in DFT's layers is left out, unless single atoms gather into islands. A gas with a calculated vapour pressure counts as volatile above 1e-4 Pa, a sharp switch that can itself start or stop the growth. Only this cycle's own layers lend their curves, so another cycle on this face may crowd the same fragment differently. A molecule that may lie on top of the layer takes almost no room, so one that evaporates slowly can pile up past a layer. A metal complex's saddle is raised as its reactants are, and any other by the mean of its two sides. There are no hydrogen bonds between unlike species, so NH3 and H2O are hindered too much. In 5678 of our rev-vdW-DF2 calculations of a fragment or a saddle in a layer of another, made after this rule was chosen, the mean rise was 0.52 eV, and 0.80 eV by this rule, whose mean error was 0.50 eV (77% of the rises' mean size). 40% of those layers were of O, CO, Cl or F, and 75% on pure metals. A full layer can jam, since a step's products need their whole size in it, which can give a false lack of growth. Growth can be very sensitive to those sizes: making one residue 7% smaller cut one cycle's a hundredfold, and giving fragments that differ only in H their own sizes, in place of one, moved some onsets by over 200 K, in several functionals alike. The model also assumes that H crowds only H, that bare metal atoms crowd only each other, that a co-reactant's own O, N, halogen, Si, B, Al or Zn species crowd only each other (but for O beside a halide or oxide precursor), and that all the rest crowd each other. In DFT's layers those groups do crowd each other. The assumption stands in for a real layer's defects and for reactions on top of it, so the groups' amounts can add up to more than a real face holds. One further run has a single group."}, "checks_against_measurements": ["This model missed our pass mark against published processes (70% of each outcome right, and temperatures within 50 K, better than guessing their median and 75% in order). So did an earlier version, whose cases guided its changes. It ran at its own doses, on flat faces, and is fitted to no case, but wasn't built blind to any. Growth counted, self-limited or not, at any temperature that the paper tried, unless one foreign solid stayed favoured. The figures are rev-vdW-DF2's. Its new cases are too few for a pass. Of 6 processes that grew the metal, it grew it in 3, but all of those are just old cases with one more dose. In 6 that grew an oxide or a nitride, it grew no metal, but nothing else either. For 7 precursors, its temperatures of decomposition were a mean 219 K from the published ones (42% of the absolute temperature; +162 K with its sign), or 120 K (23%; +40 K) if their carbon can become graphite, against 85 K for guessing their median. Many of the published ones are only upper bounds, and one is disputed. On the old cases, which are no test of the changes, it grew the metal in 19 of the 24 that did (RPBE in 4, and rev-vdW-DF2 in 2 if every adsorbate crowds every other), and wrongly in 3 of the 11 that didn't. It was off by 78 K (16%; +58 K) in 18 lowest reported temperatures of growth, against 47 K for guessing, and by 267 K (50%; +255 K) in 8 of decomposition, or 126 K (24%; +37 K) with graphite, against 86 K. Temperatures outside 50 to 650 °C count as those ends, and without graphite 9 of the 15 precursors didn't decompose below 650 °C. Most of the processes that grew the metal burn the ligands of Ru, Rh or Ir, and none confirms the model's growth from a chloride, or of a silicide or an aluminide.", "Against the tabulated enthalpies of 26 whole reactions of 12 precursors (halides, carbonyls and RuO₄), for each molecule of precursor, the mean absolute error was 1.57 eV (47% of the mean size) in rev-vdW-DF2, 1.59 (47%) in r²SCAN+rVV10, 1.94 (57%) in optB88-vdW and 1.76 (52%) in RPBE. Every one was too far uphill in every method, so the methods' spread doesn't show this error. VASP repeated three of them in all but RPBE, and was a further 0.05 to 0.36 eV uphill (2% to 13% of the error). In rev-vdW-DF2, 93 differences between them of over 0.3 eV (5.1 on average) were 15% off, and 95% had the right sign. So rev-vdW-DF2 missed our pass mark (0.5 eV and 15%). For 3 that burn two precursors' ligands, the mean absolute error was 5.53 eV (8.9% of the mean size) in rev-vdW-DF2, 4.46 (7.1%) in r²SCAN+rVV10, 5.67 (9.1%) in optB88-vdW and 4.88 (7.8%) in RPBE. So rev-vdW-DF2 missed our pass mark (the same).", "Against 15 barriers of small molecules on Ru, Rh, Ir and NiAl, derived from measurements (three are those of functionals that match molecular beams, one of them RPBE), the mean absolute error was 0.41 eV (46% of the mean size) in rev-vdW-DF2, 0.50 (55%) in r²SCAN+rVV10, 0.35 (39%) in optB88-vdW and 0.16 (18%) in RPBE. On average rev-vdW-DF2 put the 7 from the gas 0.56 eV (77%) too low, the 5 splittings on the surface 0.29 eV (31%) too low and the 3 recombinations 0.28 eV (22%) too high. In rev-vdW-DF2, 29 differences between them of over 0.2 eV (0.87 on average) were 58% off, and 86% had the right sign. So rev-vdW-DF2 missed our pass mark (0.2 eV and 25%, with differences under 50% off and 85% right in sign). RPBE met it. Trends between faces are barely tested. No measured case had a halogen, a precursor or a large ligand, or was on Mo or a silicide.", "Against 9 binding energies of H, O and small molecules on Ru, Rh and Ir, derived from measurements, the mean absolute error was 0.33 eV (29% of the mean size) in rev-vdW-DF2, 0.49 (43%) in r²SCAN+rVV10, 0.33 (29%) in optB88-vdW and 0.29 (25%) in RPBE. In rev-vdW-DF2, all of them were too strong. RPBE's error is mostly that of NH₃ and two alkanes, which it binds too weakly or not at all. In rev-vdW-DF2, 7 differences between them of over 0.2 eV (0.61 on average) were 25% off, and 100% had the right sign. So rev-vdW-DF2 missed our pass mark (0.2 eV and 25%, with differences under 50% off and 85% right in sign). Trends between faces are barely tested. No measured case had a halogen, a precursor or a large ligand, or was on Mo or a compound."], "this_network": {"fragments": 54, "steps": {"with a saddle": 73, "with no saddle on their lowest proposed path": 3, "with an estimated top": 1, "dropped, since a fragment of theirs falls apart by itself": 1}, "layers": 14}, "how_steps_are_given": "Each functional's list is the reaction energy and the barrier (electronic, in eV), and log10 of the rate constant per second at 200, 300 and 400 °C. All are for the bare face, and count from reactants that lie apart, so crowding changes them. A rate is the constant times each reactant's coverage, and a landing's is for one site at its dose's pressure. The bonds and the prefactor are rev-vdW-DF2's, and the prefactor goes with the electronic barrier at 300 °C. The lists of fastest steps rank only scissions, chosen transfers and desorption, and not additions or most other reverse steps, which may be faster.", "cycle": {"simulation": "rev-vdW-DF2's at 400 °C", "outcome": "self-limited growth, off the film's composition, with solid C favoured", "its last cycle's balance for each Ru atom, to two figures, without traces but with side reactions, which an endless supply of gas can make huge": "Ru(CO)5(g) + 0.44 AlCl3(g) + 0.66 H2(g) → 0.39 RuAl(s) + 0.6 Ru(s) + 0.063 AlCl(g) + 5 CO(g) + 1.3 HCl(g)", "route": "One closed route along that cycle's net flows, for one unit of Ru. Others run beside it, so its net reaction needn't be the balance. On balance this route takes up no AlCl3 and H2.", "net": {"reaction": "Ru(CO)5(g) → Ru(s) + 5 CO(g)", "electronic energy, and free energy at 200, 300 and 400 °C with each gas at 1 bar, in eV": {"rev-vdW-DF2": [3.42, 0.5, -0.06, -0.6], "r²SCAN+rVV10": [3.63, 0.71, 0.15, -0.39], "optB88-vdW": [3.33, 0.4, -0.15, -0.7], "RPBE": [3.18, 0.25, -0.3, -0.85]}, "agreement": "The functionals disagree on the sign at 300 °C, where they differ by up to 0.45 eV, or 273% of its mean size.", "by_other_methods": {"about": "Enthalpy at 298 K, partly from measurement. The gases and the solid's free atoms are in each method, in Gaussians, with rev-vdW-DF2's vibrations. The atoms condense by their elements' measured enthalpies of sublimation (CRC Handbook, 2000), and a compound forms from its elements in rev-vdW-DF2. It has no spin–orbit coupling, whose lowering of a heavy atom would put deposition further downhill. No rate or simulation uses it. Against the tabulated enthalpies of 12 reductions of gaseous halides and oxides by H₂, the mean absolute error was 0.46 eV (20% of the mean size) in ωB97M-V, 0.55 (23%) in ωB97M(2) and 0.35 (15%) in CCSD(T). So ωB97M-V missed our pass mark (0.5 eV and 15%). On the 26 reactions by which the slabs' methods were checked, the mean absolute error was 0.72 eV (21% of the mean size) in ωB97M-V, 0.85 (25%) in ωB97M(2) and 0.32 (9.4%) in CCSD(T). On the 3 that burn ligands, the mean absolute error was 1.68 eV (2.7% of the mean size) in ωB97M-V, 1.68 (2.7%) in ωB97M(2) and 0.32 (2.1%) in CCSD(T) (on the 1 that gave a value). No scored case had Rh or Ir.", "enthalpy_at_25_°C_eV": {"CCSD(T)": 1.84, "ωB97M-V": 1.41, "ωB97M(2)": 2.31}}}, "doses": [{"dose": "Ru(CO)5", "sum": "Ru(CO)5(g) → Ru(s) + 5 CO(g)", "steps": [{"step": "Ru(CO)5(g) → Ru(CO)5*", "rev-vdW-DF2": [-2.18, 0.0, 3.7, 3.7, 3.6], "r²SCAN+rVV10": [-2.3, 0.0, 3.7, 3.7, 3.6], "optB88-vdW": [-2.15, 0.0, 3.7, 3.7, 3.6], "RPBE": [-0.41, 0.0, 1.1, 0.4, 0.0]}, {"step": "Ru(CO)5* → Ru(CO)4* + CO*", "rev-vdW-DF2": [-0.32, 0.28, 11.8, 12.4, 12.8], "r²SCAN+rVV10": [-0.12, 0.5, 9.4, 10.4, 11.1], "optB88-vdW": [-0.45, 0.13, 13.0, 13.1, 13.1], "RPBE": [-1.0, 0.0, 13.0, 13.1, 13.1], "bonds_at_the_saddle": "Ru–C 2.49 Å", "log10_prefactor": 14.8}, {"step": "Ru(CO)4* → Ru(CO)3* + CO*", "rev-vdW-DF2": [-0.68, 0.03, 12.2, 12.2, 12.3], "r²SCAN+rVV10": [-0.74, 0.0, 12.5, 12.5, 12.5], "optB88-vdW": [-0.66, 0.03, 12.2, 12.2, 12.3], "RPBE": [-0.82, 0.03, 12.2, 12.2, 12.3], "bonds_at_the_saddle": "Ru–C 2.36 Å", "log10_prefactor": 12.5}, {"step": "Ru(CO)3* → Ru(CO)2* + CO*", "rev-vdW-DF2": [0.96, 1.55, -3.7, -0.9, 1.1], "r²SCAN+rVV10": [1.18, 1.76, -6.0, -2.8, -0.6], "optB88-vdW": [0.87, 1.52, -3.4, -0.7, 1.2], "RPBE": [0.83, 1.77, -6.1, -2.9, -0.6], "bonds_at_the_saddle": "Ru–C 3.48 Å", "log10_prefactor": 12.7}, {"step": "Ru(CO)2* → Ru(CO)* + CO*", "rev-vdW-DF2": [1.45, 2.0, -8.7, -5.1, -2.5], "r²SCAN+rVV10": [1.65, 2.22, -11.1, -7.0, -4.2], "optB88-vdW": [1.36, 1.98, -8.6, -5.0, -2.4], "RPBE": [1.35, 2.21, -11.0, -7.0, -4.1], "bonds_at_the_saddle": "Ru–C 3.40 Å", "log10_prefactor": 12.5}, {"step": "Ru(CO)* → Ru* + CO*", "rev-vdW-DF2": [1.42, 1.91, -8.1, -4.6, -2.2], "r²SCAN+rVV10": [1.49, 1.99, -9.0, -5.4, -2.8], "optB88-vdW": [1.35, 1.91, -8.1, -4.6, -2.2], "RPBE": [1.37, 2.17, -10.9, -7.0, -4.2], "bonds_at_the_saddle": "Ru–C 3.42 Å", "log10_prefactor": 12.2}, {"step": "CO* → CO(g)", "times": "5", "rev-vdW-DF2": [0.86, 0.86, 6.8, 8.2, 9.2], "r²SCAN+rVV10": [0.86, 0.86, 6.7, 8.2, 9.1], "optB88-vdW": [0.88, 0.88, 6.6, 8.0, 9.0], "RPBE": [0.59, 0.59, 9.6, 10.5, 11.1], "log10_prefactor": 15.7}, {"step": "Ru* → Ru(s)", "reaction_energy_eV": {"rev-vdW-DF2": -1.54, "r²SCAN+rVV10": -1.83, "optB88-vdW": -1.37, "RPBE": -1.11}}]}]}, "competing_reactions": {"fastest_steps_of_each_reactant_and_ligand": {"Ru(CO)5*": [{"step": "Ru(CO)5* → Ru(CO)4* + CO*", "values": "as above"}, {"step": "Ru(CO)5* → Ru(CO)5(g)", "rev-vdW-DF2": [2.18, 2.18, -3.3, 0.8, 3.6], "r²SCAN+rVV10": [2.3, 2.3, -4.6, -0.4, 2.6], "optB88-vdW": [2.15, 2.15, -3.0, 1.0, 3.7], "RPBE": [0.41, 0.41, 13.0, 13.1, 13.1], "log10_prefactor": 19.9}], "AlCl3*": [{"step": "AlCl3* → AlCl2* + Cl*", "note": "Its lowest proposed path had no saddle. Any further barrier is the height of a pose on that path over the lowest one.", "rev-vdW-DF2": [0.51, 0.57, 7.9, 9.0, 9.8], "r²SCAN+rVV10": [0.65, 0.69, 6.6, 8.0, 8.9], "optB88-vdW": [0.47, 0.54, 8.1, 9.2, 10.0], "RPBE": [0.34, 0.51, 8.5, 9.5, 10.2], "log10_prefactor": 14.0}, {"step": "AlCl3* → AlCl3(g)", "rev-vdW-DF2": [2.54, 2.54, -9.3, -4.8, -1.6], "r²SCAN+rVV10": [2.66, 2.66, -10.5, -5.8, -2.5], "optB88-vdW": [2.57, 2.57, -9.6, -5.0, -1.9], "RPBE": [1.67, 1.67, 0.0, 2.9, 4.9], "log10_prefactor": 17.6}], "H2*": [{"step": "H2* → H2(g)", "rev-vdW-DF2": [0.05, 0.05, 11.7, 11.7, 11.6], "r²SCAN+rVV10": [0.04, 0.04, 11.8, 11.7, 11.6], "optB88-vdW": [0.06, 0.06, 11.6, 11.6, 11.5], "RPBE": [-0.01, 0.0, 12.3, 12.1, 12.0], "log10_prefactor": 12.1}, {"step": "H2* → 2 H*", "rev-vdW-DF2": [-0.34, 0.86, 1.5, 2.9, 3.9], "r²SCAN+rVV10": [-0.15, 0.84, 1.6, 3.0, 4.0], "optB88-vdW": [-0.44, 0.91, 0.9, 2.4, 3.4], "RPBE": [-0.33, 0.98, 0.2, 1.8, 3.0], "bonds_at_the_saddle": "H–H 1.11 Å", "log10_prefactor": 10.4}], "CO*": [{"step": "CO* → CO(g)", "values": "as above"}, {"step": "CO* → C* + O*", "rev-vdW-DF2": [-0.47, 0.68, 4.5, 5.7, 6.5], "r²SCAN+rVV10": [-0.29, 0.87, 2.5, 4.0, 5.1], "optB88-vdW": [-0.59, 0.61, 5.3, 6.3, 7.0], "RPBE": [-0.27, 1.0, 1.1, 2.9, 4.1], "bonds_at_the_saddle": "C–O 2.13 Å", "log10_prefactor": 11.7}]}, "the_precursor_alone": {"about": "One dose and purge of the precursor on the clean face at 400 °C, in rev-vdW-DF2's simulation.", "gases_given_off_less_taken_up_per_nm2": {"CO(g)": 11, "Ru(CO)5(g)": -3.7}, "left_on_each_nm2": {"Ru(CO)2*": 3.6, "Ru(CO)*": 0.071}, "one_of_its_routes": "Ru(CO)5(g) → Ru(CO)2* + 3 CO(g)", "steps": [{"step": "Ru(CO)5(g) → Ru(CO)5*", "values": "as above"}, {"step": "Ru(CO)5* → Ru(CO)4* + CO*", "values": "as above"}, {"step": "Ru(CO)4* → Ru(CO)3* + CO*", "values": "as above"}, {"step": "Ru(CO)3* → Ru(CO)2* + CO*", "values": "as above"}, {"step": "CO* → CO(g)", "times": "3", "values": "as above"}]}, "by_thermodynamics": {"about": "Each reactant's most favourable overall reaction by itself or with the film, whatever its rate, among the calculated solids and this network's gases, by rev-vdW-DF2's free energy at 300 °C.", "Ru(CO)5": {"reaction": "10/3 RuAl(s) + Ru(CO)5(g) → 5/3 Al2O3(s) + 13/3 Ru(s) + 5 C(s)", "electronic energy, and free energy at 200, 300 and 400 °C with each gas at 1 bar, in eV": {"rev-vdW-DF2": [-15.84, -13.68, -13.25, -12.81], "r²SCAN+rVV10": [-16.92, -14.76, -14.33, -13.89], "optB88-vdW": [-16.55, -14.39, -13.96, -13.52], "RPBE": [-11.03, -8.86, -8.43, -8.0]}, "agreement": "The functionals agree on the sign at 300 °C, where they differ by up to 5.90 eV, or 47% of its mean size."}, "AlCl3": {"reaction": "AlCl3(g) → 1/2 [AlCl3]2(g)", "electronic energy, and free energy at 200, 300 and 400 °C with each gas at 1 bar, in eV": {"rev-vdW-DF2": [-0.63, -0.22, -0.14, -0.06], "r²SCAN+rVV10": [-0.72, -0.3, -0.23, -0.15], "optB88-vdW": [-0.65, -0.24, -0.16, -0.08], "RPBE": [-0.46, -0.05, 0.03, 0.11]}, "agreement": "The functionals disagree on the sign at 300 °C, where they differ by up to 0.26 eV, or 186% of its mean size."}, "H2": "none"}, "decomposition_in_the_gas": {"method": "Single points in Gaussian bases in our DFT code, on PBE0-D3(BJ) structures, for the single steps that a search with the learned potential OrbMol-v2 found likeliest. Saddles have transition-state theory's rates, and bonds that break without one a ceiling, from rejoining at every collision. The rates are for 10 Pa of the vapour in 100 Pa of N2, and are forward ones alone, so less is lost where the products rejoin. Surfaces, chains and routes of several steps aren't counted, and can be far faster. Against 5 measured rates of silanes' and aluminium alkyls' eliminations at high pressure, the rates were off by a mean factor of 18.1 in ωB97M-V, 19.8 in PBE0-D3(BJ) and 86.0 in r²SCAN-D4. As free-energy barriers, in ωB97M-V, 8 differences between them of over 0.2 eV (0.68 on average) were 29% off, and 100% had the right sign. So ωB97M-V missed our pass mark (tenfold, with differences under 50% off and 85% right in sign). No transition metal's rate was checked, nor the slowing at low pressure. These rates aren't in the simulation.", "Ru(CO)5": {"fastest_at_400_°C": "Ru(CO)5 → Ru(CO)4 + CO", "log10 of a ceiling on the calculated channels' forward rate per second at 200, 300 and 400 °C": {"ωB97M-V": [3.6, 5.0, 5.8], "PBE0-D3(BJ)": [2.6, 4.4, 5.4], "r²SCAN-D4": [2.2, 4.2, 5.2], "ωB97M(2)": [2.8, 4.5, 5.4], "CCSD(T)": [3.7, 5.1, 5.8]}}, "AlCl3": {"fastest_at_400_°C": "AlCl3 → AlCl2 + Cl", "log10 of a ceiling on the calculated channels' forward rate per second at 200, 300 and 400 °C": {"ωB97M-V": [-40.4, -30.4, -24.0], "PBE0-D3(BJ)": [-38.6, -28.8, -22.6], "r²SCAN-D4": [-38.8, -29.1, -22.9], "ωB97M(2)": [-39.3, -29.6, -23.4], "CCSD(T)": [-39.3, -29.6, -23.4]}, "notes_on_the_results": {"doubts": ["The splitting of Al2Cl6 isn't counted as decomposition. In ωB97M-V, 0.134% of the formula units in 10 Pa are single AlCl3 at 100 °C, and 99.8% at 400 °C. The total lacks their reactions with each other, and the oligomers' own channels."]}}, "H2": {"fastest_at_400_°C": "H2 → 2 H", "log10 of a ceiling on the calculated channels' forward rate per second at 200, 300 and 400 °C": {"ωB97M-V": [-39.8, -31.6, -25.8], "PBE0-D3(BJ)": [-38.0, -30.1, -24.5], "r²SCAN-D4": [-39.4, -31.3, -25.6], "ωB97M(2)": [-39.8, -31.6, -25.8], "CCSD(T)": [-40.2, -31.9, -26.1]}}}}, "simulated_growth": {"about": "Simulated every 25 °C. Growth is the metal's atoms a nm² in the last cycle, and counts from 0.15. It's unlimited, as in chemical vapour deposition, if it's over 30 or if a dose of the precursor by itself still deposits over a quarter as much after 200 to 1,900 s of it, on the shared steps, which lack any traps or routes that this cycle's add. That deposit may then still be changing, by tenfold or more. What one reactant deposits otherwise is named at about that share, and etching is a net loss of the metal. Such rates assume an endless supply of gas. Self-limited growth needn't be saturated, since the cycle may clear the residues that stop a reactant by itself. A window is where growth is self-limited, the metal's share of the deposit is within 9 at.% of the film's, the precursor doesn't go on depositing with its residues, and no foreign solid is named. One is named only if it's favoured at the end of every dose (in unlimited growth, of the precursor's), among the elements and the incomplete set of compounds, nearly all binary, that were calculated. The face also has to hold over one atom a nm² of each of its foreign elements, even if only in whole ligands, so a solid may be favoured within a window too. Of several, the one that gains most for each of its atoms is named, though another may be more stable. All four functionals put every checked deposition from a halide, a carbonyl or RuO4 too far uphill, by about half of its enthalpy's mean size, so a lack of growth, or etching, may be false even where they agree.", "doubt": "Any metal from the precursor by itself grows at this compound face's rates, though it would soon cover the face, so such growth may be false. The precursor's carbon has no sink in the model's main runs, so any that stays shuts the face, and limits the growth by assumption. A lack of deposition by the precursor alone, or a window's upper end, is therefore no sign that it's stable. In the other limit, if its carbon can also become graphite with no barrier, which may be too easy, the precursor alone first goes on depositing at 425 °C in rev-vdW-DF2. Only bare C atoms and chains become graphite, so any other fragments can jam the face, and delay that by over 100 K.", "rev-vdW-DF2": {"outcomes": {"50 to 200 °C": "no growth of RuAl, with solid C favoured", "225 to 325 °C": "no growth of RuAl, with solid Al2O3 favoured", "350 to 375 °C": "no growth of RuAl, with solid C favoured", "400 to 425 °C": "self-limited growth, off the film's composition, with solid C favoured", "450 to 475 °C": "unlimited growth, off the film's composition, with solid Al2O3 favoured", "500 to 650 °C": "unlimited growth, off the film's composition, with solid C favoured"}, "°C": [100, 150, 200, 250, 300, 350, 400], "Ru in a cycle": [0, 0, 0, 0, 0, 0.018, 0.28], "Al in a cycle": [0, 0, 0, -0.0087, -0.0079, 0.017, 0.11], "Ru from the precursor alone, with no sink for its carbon": [0, 0, 0, 0, 0, 0, 0.056], "Ru from the precursor alone, if its residues can form solids, and its carbon graphite, with no barrier": [0, 0, 0, 0, 0, 0, 0.056], "where_the_film_loses_almost_only_Al,_which_can't_last": "250 to 300 °C", "C left in broken ligands by its first dose": [0.017, 0.026, 0.016, 0.0086, 0, 0, 0], "at_375_°C_where_the_cycles_give_no_growth": {"left_on_each_nm2": {"Cl*": 6.6, "Ru(CO)2*": 2.8, "Ru(CO)*": 1.2}, "most_limiting_step": "Ru(CO)2* → Ru(CO)* + CO*, in the dose and purge of AlCl3. Its barrier on the bare face is 2.00 eV. Made ten times faster both ways, it raises the growth a few cycles later from 0.082 to 0.23, the most of 13 tried that pile up no residue. Over the last 20 of 200 more cycles the mean growth is 0.25 with that haste, and 0.082 without."}}, "r²SCAN+rVV10": {"outcomes": {"50 to 275 °C": "no growth of RuAl, with solid C favoured", "300 to 450 °C": "no growth of RuAl, with solid Al2O3 favoured", "475 to 500 °C": "self-limited growth, with solid C favoured", "525 °C": "unlimited growth, with solid Al2O3 favoured", "550 °C": "unlimited growth, off the film's composition, with solid Al2O3 favoured", "575 to 650 °C": "unlimited growth, off the film's composition, with solid C favoured"}, "°C": [100, 150, 200, 250, 300, 350, 400], "Ru in a cycle": [0, 0, 0, 0, 0, 0, 0.0089], "Al in a cycle": [0, 0, 0, 0, 0, 0.0073, 0.023], "Ru from the precursor alone, with no sink for its carbon": [0, 0, 0, 0, 0, 0, 0], "Ru from the precursor alone, if its residues can form solids, and its carbon graphite, with no barrier": [0, 0, 0, 0, 0, 0, 0], "C left in broken ligands by its first dose": [0, 0, 0, 0, 0, 0, 0], "at_400_°C_where_the_cycles_give_no_growth": {"left_on_each_nm2": {"Ru(CO)2*": 3.6, "Cl*": 3.5, "Ru(CO)*": 0.16}, "most_limiting_step": "Ru(CO)2* → Ru(CO)* + CO*, in the dose and purge of AlCl3. Its barrier on the bare face is 2.22 eV. Made ten times faster both ways, it raises the growth a few cycles later from 0.0089 to 0.034, the most of 12 tried that pile up no residue. Over the last 20 of 200 more cycles the mean growth is 0.069 with that haste, and 0.0089 without."}}, "optB88-vdW": {"outcomes": {"50 to 200 °C": "no growth of RuAl, with solid C favoured", "225 to 325 °C": "no growth of RuAl, with solid Al2O3 favoured", "350 to 375 °C": "no growth of RuAl, with solid C favoured", "400 to 425 °C": "self-limited growth, off the film's composition, with solid C favoured", "450 to 650 °C": "unlimited growth, off the film's composition, with solid C favoured"}, "°C": [100, 150, 200, 250, 300, 350, 400], "Ru in a cycle": [0, 0, 0, 0, 0, 0.023, 0.34], "Al in a cycle": [0, 0, 0, -0.0068, 0, 0, 0.0064], "Ru from the precursor alone, with no sink for its carbon": [0, 0, 0, 0, 0, 0, 0.068], "Ru from the precursor alone, if its residues can form solids, and its carbon graphite, with no barrier": [0, 0, 0, 0, 0, 0, 0.068], "still_changing_in_the_last_cycle": "275 °C", "where_the_film_loses_almost_only_Al,_which_can't_last": "250 °C", "C left in broken ligands by its first dose": [0.14, 0.23, 0.12, 0.054, 0.026, 0.012, 0.0094], "at_375_°C_where_the_cycles_give_no_growth": {"left_on_each_nm2": {"Cl*": 6.7, "Ru(CO)2*": 2.5, "Ru(CO)*": 1.5}, "most_limiting_step": "Ru(CO)2* → Ru(CO)* + CO*, in the dose and purge of AlCl3. Its barrier on the bare face is 1.98 eV. Made ten times faster both ways, it raises the growth a few cycles later from 0.1 to 0.26, the most of 12 tried that pile up no residue. Over the last 20 of 200 more cycles the mean growth is 0.27 with that haste, and 0.1 without."}}, "RPBE": {"outcomes": {"50 to 450 °C": "no growth of RuAl, with solid C favoured", "475 to 650 °C": "unlimited growth, off the film's composition, with solid C favoured"}, "°C": [100, 150, 200, 250, 300, 350, 400], "Ru in a cycle": [0, 0, 0, 0, 0, 0, 0], "Al in a cycle": [0, 0, 0, 0, 0, 0, -0.044], "Ru from the precursor alone, with no sink for its carbon": [0, 0, 0, 0, 0, 0, 0], "Ru from the precursor alone, if its residues can form solids, and its carbon graphite, with no barrier": [0, 0, 0, 0, 0, 0, 0], "still_changing_in_the_last_cycle": "425 °C", "where_the_film_loses_almost_only_Al,_which_can't_last": "375 to 400 °C", "C left in broken ligands by its first dose": [0, 0, 0, 0, 0, 0, 0], "at_400_°C_where_the_cycles_give_no_growth": {"left_on_each_nm2": {"Cl*": 4.8, "Ru(CO)2*": 3.1, "Ru(CO)*": 0.78}, "most_limiting_step": "Ru(CO)* → Ru* + CO*, in the dose and purge of H2. Its barrier on the bare face is 2.17 eV. Made ten times faster both ways, it raises the growth a few cycles later from 0.002 to 0.017, the most of 15 tried that pile up no residue. Over the last 20 of 200 more cycles the mean growth is 0.0091 with that haste, and 0.004 without. It makes a bare adatom, which real growth may not need."}}, "rev-vdW-DF2, if every adsorbate crowds every other": {"50 to 225 °C": "no growth of RuAl, with solid C favoured", "250 to 325 °C": "no growth of RuAl, with solid Al2O3 favoured", "350 to 375 °C": "no growth of RuAl, with solid C favoured", "400 to 650 °C": "unlimited growth, off the film's composition, with solid C favoured"}, "rev-vdW-DF2, if a metal atom can join or leave the film with one halogen, as at a kink": {"50 to 200 °C": "no growth of RuAl, with solid C favoured", "225 to 325 °C": "no growth of RuAl, with solid Al2O3 favoured", "350 to 375 °C": "no growth of RuAl, with solid C favoured", "400 to 425 °C": "self-limited growth, off the film's composition, with solid C favoured", "450 to 475 °C": "unlimited growth, off the film's composition, with solid Al2O3 favoured", "500 to 650 °C": "unlimited growth, off the film's composition, with solid C favoured"}}, "one_simulated_cycle": {"about": "Cycle 100 of rev-vdW-DF2's simulation at 400 °C, on each nm². Only the largest amounts are given.", "doses": [{"dose": "Ru(CO)5", "gases_given_off_less_taken_up": {"CO(g)": 0.97, "Ru(CO)5(g)": -0.28, "AlCl3(g)": 0.021}, "left_after_its_purge": {"Cl*": 5.9, "Ru(CO)2*": 2.8, "Ru(CO)*": 1.2}, "change_in_solids": {"Ru(s)": 0.076, "RuAl(s)": -0.022}}, {"dose": "AlCl3", "gases_given_off_less_taken_up": {"AlCl3(g)": -0.29, "CO(g)": 0.23, "AlCl(g)": 0.018}, "left_after_its_purge": {"Cl*": 6.7, "Ru(CO)2*": 2.7, "Ru(CO)*": 1.2}, "change_in_solids": {"RuAl(s)": 0.28, "Ru(s)": -0.17}}, {"dose": "H2", "gases_given_off_less_taken_up": {"HCl(g)": 0.38, "CO(g)": 0.23, "H2(g)": -0.19, "AlCl3(g)": 0.15}, "left_after_its_purge": {"Cl*": 5.9, "Ru(CO)2*": 2.5, "Ru(CO)*": 1.2}, "change_in_solids": {"Ru(s)": 0.26, "RuAl(s)": -0.15}}]}, "simulated_window_up_to_400_°C": {"rev-vdW-DF2": "none", "r²SCAN+rVV10": "none", "optB88-vdW": "none", "RPBE": "none", "agreement": "No functional has one.", "rev-vdW-DF2, if every adsorbate crowds every other": "none", "rev-vdW-DF2, if a metal atom can join or leave the film with one halogen, as at a kink": "none", "self-limited growth, without the window's other conditions": {"rev-vdW-DF2": "400 °C", "r²SCAN+rVV10": "none", "optB88-vdW": "400 °C", "RPBE": "none"}}}